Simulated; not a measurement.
{"formula": "Sr2Cu2ZnO2Se2", "space_group": "I4/mmm", "property": "band gap", "method": {"name": "HSE06, without phonons or spin–orbit coupling, but for the values that name the coupling", "program": "dft", "known_error": "In our tests on 80 compounds of Cu or Ag, HSE06 missed the measured gap by 0.35 eV on average, and was usually too narrow."}, "notes": ["The remaining notes are on the crystal's structure and ground state.", "r²SCAN binds monovalent Cu in oxides too weakly against divalent Cu and the metal, by about 0.1 eV for each Cu atom in our test against measurement. So it makes Cu₂O unstable against CuO and Cu, though the real one is stable."], "structure": {"cell": {"a": 4.051, "c": 18.444}, "sites": [["Sr", "4e", 0, 0, 0.4121], ["Cu", "4d", 0, 0.5, 0.25], ["Zn", "2a", 0, 0, 0], ["O", "4c", 0, 0.5, 0], ["Se", "4e", 0, 0, 0.1699]], "relaxed_in": "r²SCAN", "starting_structure": "a calculated one from the Alexandria database"}, "values": {"band_gap_eV": 1.94, "gap_type": "direct", "valence_top_at": "Γ", "conduction_bottom_at": "Γ", "least_direct_gap_eV": 1.94, "band_gap_with_spin_orbit_eV": 1.89}, "measured": ["Measured: band gap 2.16 eV (powder, diffuse reflectance).", "Measured: band gap 2.2 eV."], "ground_state": {"method": "r²SCAN", "program": "dft", "energy_above_hull_meV_per_atom": 20, "band_gap_eV": 1.15, "magnetic_order": "none"}, "notes_on_the_results": {"notes": ["The gap with spin–orbit coupling is HSE06's, less the 0.05 eV that the coupling takes from the gap in r²SCAN on this structure."]}, "run_times": {"this_property": ["HSE06 single point with band energies (9 atoms, 147 k-points, bands at 3 k-points): 40 s on 16 vCPUs (AMD EPYC).", "r²SCAN+SOC single point with band energies (9 atoms, 64 k-points, with a search for the band edges over many further k-points): 15 s on 16 vCPUs (AMD EPYC).", "Together these used 15 vCPU-minutes.", "Of these, the runs added for a study of the band edges with spin–orbit coupling (methods run: r²SCAN+SOC) used 4.0 vCPU-minutes.", "A calculation may also rest on runs that weren't added for it."]}}